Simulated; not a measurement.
{"formula": "InAlN2", "space_group": "Pmc2_1", "property": "point defect", "of": {"defect": "Si on Al's site"}, "method": {"name": "r²SCAN supercell at one k-point, searched from several starting structures in PBEsol, corrected for its size, and set against HSE06's band edges", "program": "VASP 6.6.1, with our DFT code for the band edges and the permittivity, and pydefect 0.10.1 for the correction", "known_error": "Twenty donors' levels were 0.15 eV from measured ones on average, but the seven deeper than 0.1 eV were 0.4 off and the worst 1.4; formation energies were 0.5 eV off for Schottky and Frenkel pairs, nearly all in halides, and a like calculation of neutral oxygen vacancies was 0.8 eV off."}, "notes": ["Charges from +1 to −1 were calculated, in a supercell of 64 atoms whose images lie 10.3 Å apart. There, at one mean-value k-point, away from Γ, VASP relaxed eight defect structures with PBEsol, and then, with r²SCAN, the best at each charge that the defect held. A relaxation stops, often at its first step in the second functional, once it is predicted to gain under 4 meV more in the first or 8 meV in the second, and that gain is counted. One that runs out of steps may have up to 50 meV left. The size correction (after Kumagai and Oba) uses a static permittivity of 9.6 to 11.0 by axis.", "The remaining notes are on the crystal's structure and ground state.", "The gap in r²SCAN is typically 20 to 30% too narrow, by our tests."], "caution": "Some of these results are doubtful; see the notes after them.", "structure": {"cell": {"a": 3.294, "b": 5.771, "c": 5.372}, "sites": [["In", "2a", 0, 0.176, 0], ["Al", "2b", 0.5, 0.3394, 0.4984], ["N", "2a", 0, 0.1893, 0.5937], ["N", "2b", 0.5, 0.3659, 0.1484]], "relaxed_in": "r²SCAN", "starting_structure": "an ordered model of a disordered alloy, made by putting other elements into a structure from the Materials Project or the Crystallography Open Database and relaxing it with the learned potential PET-OMat"}, "values": {"host_band_gap_eV": 2.5, "stable_charges": [1, 0], "further_charges_may_be_stable": true, "transition_levels": [{"charges": "+1/0", "above_valence_band_eV": 2.48, "below_conduction_band_eV": 0.03, "kind": "shallow donor"}], "formation_energy_with_fermi_level_at_valence_band_top_eV": {"+1": -1.94, "0": 0.54}, "formation_energy_with_fermi_level_in_mid_gap_eV": -0.68, "growth_for_these_energies": {"chemical_potentials_from_elements_at_0_K_eV": {"Si": -2.73, "Al": -3.06}, "in_equilibrium_with": ["the phases into which the crystal would decompose, in its place", "elemental In", "solid AlN from the Materials Project", "solid Si₃N₄ from the Materials Project"]}}, "ground_state": {"method": "r²SCAN", "program": "our DFT code", "energy_above_hull_meV_per_atom": 39, "magnetic_order": "none"}, "notes_on_the_results": {"notes": ["Aligned by the mean electrostatic potential, HSE06's valence-band top lies 0.58 eV below r²SCAN's, and its conduction-band bottom 0.13 eV above r²SCAN's, whose gap is 1.80 eV with the supercell's settings. Unless it is said below, a deep level stays put while those edges move, so its depth changes by that edge's shift.", "The level (+1/0) is shallow: no deeper state of its electron was found by a search that began in PBEsol, and a hydrogen-like model with a calculated band mass of 0.21 free-electron masses binds it by roughly 0.028 eV.", "At a charge of +1, it has 4 N at 1.77 to 1.81 Å, where Al had 4 N at 1.88 to 1.93 Å.", "By these energies the crystal can't form from N₂ at 1000 K and 1 bar (−1.03 eV for N), so, of the growths that its competing phases allow, the one that needs the least of that gas is taken, whether or not it is the best. These energies put the crystal 39 meV per atom above its competing phases of other formulas, so it is taken as level with them, which narrows the chemical potentials' range or fixes them.", "At a charge of −1 the extra electrons spread widely from each of the search's usual starting structures that settled in PBEsol, whose conduction band lies too low. So four distorted starting structures were relaxed again at a k-point where that band lies 0.91 eV higher. None gave a settled structure with those electrons localised in the gap. A DX centre isn't ruled out.", "With the Fermi level less than 1.94 eV above the valence-band top its energy is below zero, so it would form until it had pushed the Fermi level back.", "Only the nearest neighbours are listed, so longer bonds may be left out. HSE06 often makes so wide a gap too narrow, by a few tenths of an eV or, in the widest, by over 2 eV, so levels may lie further from one edge or both than is given, and one just inside the true gap may be missed. The edges' error also passes into the formation energies of charged states, and of those with a shallow or localised carrier.", "The remaining notes are on the crystal's structure and ground state.", "Another structure of this formula, one from the Materials Project in space group Pna2_1, lies 26 meV per atom below the crystal."]}, "run_times": {"this_property": ["Our DFT code, r²SCAN single point (8 atoms, 90 k-points): 6 s on 4 vCPUs (AMD EPYC).", "Our DFT code, HSE06 single point with band energies (8 atoms, 108 k-points, bands at 2 k-points): 31 s on 16 vCPUs (AMD EPYC).", "Our DFT code, r²SCAN single point with band energies (8 atoms, 250 k-points, bands at 4 k-points): 8 s on 4 vCPUs (AMD EPYC).", "Our DFT code, r²SCAN DFPT Γ-point phonons, permittivity and Born charges with their ground state (8 atoms, 144 k-points, further k-points of its own for the field's response): 22 s on 16 vCPUs (AMD EPYC).", "pydefect, finite-size charge corrections, 7 runs: 2 to 3 s each on 4 vCPUs (AMD EPYC), summing to 15 s.", "Its runs, timed or not, include those on the perfect crystal, and any on an element, but not those behind its hull of competing phases."]}}